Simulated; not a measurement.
{"series": "The hop of an interstitial Zr in crystals with a gap, at the charge +2", "what_changes": "the host", "about": "These values are gathered from the members' own records, and the series may have further members that aren't given here. A pair of members is compared in the methods that have both. The methods disagree on it if two put it in opposite orders, each by more than any stated margin, and it's otherwise too close to tell if one is within that margin. Signs are counted likewise. A percentage is null where the mean size is within the margin. Agreement between methods doesn't show that they're right.", "quantities": [{"quantity": "the migration volume, in Å³", "methods_and_checks": ["Plane-wave PAW DFT, from supercells' stresses, with each method on its own lattice. This kind missed its check against measurements. The main methods missed five measured migration volumes, all small, by 93% of their mean size on average. Only one was in a host with a gap, germanium, where r²SCAN has the right sign but over twice the size. No saddle's anisotropy was checked. A migration volume can depend on the supercell's size, mostly in oxides and Ge. In r²SCAN a larger supercell changed 13 of 77 migration volumes by over 10% and 0.5 Å³, with a median of 19% among those. Ten of them were among the 32 in oxides, and two among the five in Ge."], "members": [{"member": "3C-SiC", "note": "The atom that moves most is Si. By the search, a change of spin on the way could lower the barrier. In its lowest form the added Zr has taken a site of Si, and the atom between the sites is the Si that it ousted.", "r²SCAN": 2.9, "HSE06": 2.5, "PBEsol": 2.2}, {"member": "In0.5Ga0.5As ordered in (001) planes", "note": "The atom that moves most is Ga.", "r²SCAN": -7.9, "HSE06": -7.9, "PBEsol": -11.6}, {"member": "bixbyite Sc2O3", "note": "The atom that moves most is Sc. In its lowest form the added Zr has taken a site of Sc, and the atom between the sites is the Sc that it ousted."}, {"member": "bixbyite Y2O3", "note": "By the search, a change of spin on the way could lower the barrier."}, {"member": "germanium"}, {"member": "hexagonal La2O3", "note": "The atom that moves most is O."}, {"member": "monoclinic HfO2"}, {"member": "orthorhombic Si2N2O"}, {"member": "quartz-type GeO2", "note": "The atom that moves most is Ge."}, {"member": "wurtzite AlN", "note": "The atom that moves most is Al. In its lowest form the added Zr has taken a site of Al, and the atom between the sites is the Al that it ousted.", "HSE06": -2.7, "PBEsol": -2.8}, {"member": "wurtzite BeO", "note": "The atom that moves most is Be. By the search, a change of spin on the way could lower the barrier. In its lowest form the added Zr has taken a site of Be, and the atom between the sites is the Be that it ousted."}, {"member": "wurtzite GaN", "note": "In its lowest form the added Zr has taken a site of Ga, and the atom between the sites is the Ga that it ousted.", "r²SCAN": 0.1, "HSE06": -0.4, "PBEsol": -0.1}, {"member": "zinc-blende BN", "note": "The atom that moves most is B. In its lowest form the added Zr has taken a site of B, and the lattice nearby has made room for the B that it ousted.", "r²SCAN": -1.5, "HSE06": -2.0, "PBEsol": -1.9}, {"member": "zinc-blende GaSb", "note": "By the search, a change of spin on the way could lower the barrier.", "r²SCAN": 16.5, "HSE06": 16.9, "PBEsol": 19.5}, {"member": "zinc-blende ZnS", "note": "The atom that moves most is Zn.", "r²SCAN": -2.8, "HSE06": -2.2, "PBEsol": -3.1}, {"member": "zircon-type HfSiO4"}, {"member": "α-Al2O3", "note": "The atom that moves most is Al."}, {"member": "α-quartz"}, {"member": "β-Si3N4", "r²SCAN": -0.3, "HSE06": -0.4}, {"member": "θ-Al2O3", "note": "The atom that moves most is Al. In its lowest form the added Zr has taken a site of Al, and the lattice nearby has made room for the Al that it ousted."}]}]}